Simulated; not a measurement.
{"formula": "Ba12CuAu5", "space_group": "C2/m", "property": "Mössbauer parameters", "of": {"nucleus": "197Au"}, "method": {"name": "r²SCAN+rVV10", "program": "dft", "known_error": "Those of linear gold(I) were 11 to 38% too small, and those of square-planar gold(III) up to 1.9 mm/s off, most of all where the measured one is near zero. These runs use the DFT code's usual PAW data, as the ground state did."}, "notes": ["The hyperfine field rests on the calculated magnetic order, leaves out its orbital and dipolar parts, which can be as large, and isn't given as a value. It has hardly been tested at this nucleus, and may be several times off.", "Spin–orbit coupling is left out, which can move the gradients at and beside Au. In our tests it moved some heavy elements' by next to nothing, and Bi's in Bi₂Se₃ by over half.", "The gradients are those of the magnetic state, whose order, uneven filling of the orbitals or slight distortion can give a site a gradient or an asymmetry that the structure's symmetry forbids.", "The line was fitted to shifts from −1.47 to +2.45 mm/s, so one outside that range may be further off."], "caution": "Some of these results are doubtful; see the notes after them.", "values": {"sites": {"Au1": {"isomer_shift_mm_per_s": null, "quadrupole_splitting_mm_per_s": 0.46, "Vzz_1e21_V_per_m2": 4.33, "asymmetry": 0.16, "Vzz_axis": "at 55° to its shortest bond (to Ba)", "contact_hyperfine_field_T": null}, "Au2": {"isomer_shift_mm_per_s": null, "quadrupole_splitting_mm_per_s": 0.07, "Vzz_1e21_V_per_m2": 0.63, "asymmetry": 0.18, "Vzz_axis": "at 54° to its shortest bond (to Ba)", "contact_hyperfine_field_T": null}, "Au3": {"isomer_shift_mm_per_s": null, "quadrupole_splitting_mm_per_s": 0.46, "Vzz_1e21_V_per_m2": 4.34, "asymmetry": 0.08, "Vzz_axis": "at 55° to its shortest bond (to Ba)", "contact_hyperfine_field_T": null}}}, "structure": {"cell": {"a": 8.149, "b": 14.096, "c": 15.262, "beta": 100.33}, "sites": [["Ba", "4i", 0.1268, 0, 0.381], ["Ba", "4i", 0.2913, 0, 0.8823], ["Ba", "8j", 0.205, 0.1654, 0.1177], ["Ba", "8j", 0.1266, 0.3333, 0.3803], ["Cu", "2a", 0, 0, 0], ["Au", "2d", 0, 0.5, 0.5], ["Au", "4g", 0, 0.3333, 0], ["Au", "4h", 0, 0.1668, 0.5]], "relaxed_in": "r²SCAN+rVV10", "starting_structure": "a calculated one from the Alexandria database"}, "ground_state": {"method": "r²SCAN+rVV10", "program": "dft", "energy_above_hull_meV_per_atom": 34, "magnetic_order": "ferromagnetic", "kind_of_order_is_decided_in_this_method": false}, "notes_on_the_results": {"notes": ["The parameters are for atoms at rest. Velocities are for the γ ray of 77.3 keV. The splitting has the sign of eQVzz, for the ground level's tabulated quadrupole moment Q of +547 mb (Stone, IAEA, INDC(NDS)-0833, 2021). A site's number counts its element's sites in the structure's order.", "At Au1 the isomer shift comes out as +8.92 mm/s.", "At Au1, a coarser mesh of k-points changes the quadrupole splitting by 0.03 mm/s.", "At Au1 the calculation gives a contact hyperfine field of −14.3 T, counted as positive along the crystal's net spin moment.", "At Au2 the isomer shift comes out as +8.86 mm/s.", "At Au2, a coarser mesh of k-points changes the quadrupole splitting by 0.01 mm/s.", "At Au2 the calculation gives a contact hyperfine field of +29.8 T, counted as positive along the crystal's net spin moment.", "At Au3 the isomer shift comes out as +8.92 mm/s.", "At Au3, a coarser mesh of k-points changes the quadrupole splitting by 0.02 mm/s.", "At Au3 the calculation gives a contact hyperfine field of −14.3 T, counted as positive along the crystal's net spin moment.", "The isomer shift is against a source in Pt, from the density at the nucleus by a straight line that is fitted to the measured shifts of 12 sites. It misses those by nearly a fifth of their range, so the shift isn't given as a value.", "The remaining notes are on the crystal's structure and ground state.", "The magnetic order is undecided, since no order with opposed spins was tried. DFT often gives a metal weak moments that the real one lacks, so this one's may not be real."]}, "run_times": {"this_property": ["r²SCAN+rVV10 single point with electric field gradients (18 atoms, 252 k-points, spin-polarised): 16 min on 16 vCPUs (Intel Xeon).", "r²SCAN+rVV10 single point with electric field gradients on a coarser k-mesh as a check (18 atoms, 135 k-points, spin-polarised): 9.7 min on 16 vCPUs (Intel Xeon).", "Together these used 6.8 vCPU-hours."]}}